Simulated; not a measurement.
{"material": "amorphous Si₆₇N₁₇H₁₆ at 2.361 g/cm³", "nominal_atomic_percent": {"H": 16.0, "N": 17.0, "Si": 67.0}, "how_its_cells_were_made": "Learned potentials (NEPs) cooled 6 melts of about 115 atoms (starting temperature 2900 to 3200 K) at 6.4 to 400 K/ps, at the stated density. Of several coolings of each, the amorphous one of lowest energy was annealed by the learned potential PET-MAD. The amorphous ones were 6 from NEP89. VASP, in r²SCAN+rVV10 without spin, then relaxed each glass's atoms at 0 K. Springs hindered gas molecules from forming while it was hot. The density is an input. So fast a quench leaves far more dangling bonds than a real film has, and the composition may really crystallise or unmix.", "cell": "Number 4 of 6. One cell's values scatter about the glass's.", "atoms_in_the_cell": {"H": 19, "N": 19, "Si": 77}, "structure": {"method": "A learned potential's quench, last relaxed in r²SCAN+rVV10 by our DFT code.", "cubic_cell_side_angstrom": 11.985, "positions_angstrom": {"H": [[1.08, 9.4, 10.52], [1.39, 7.82, 3.5], [2.45, 8.82, 8.69], [4.88, 8.28, 11.64], [2.85, 7.82, 10.84], [0.64, 8.22, 0.14], [8.65, 9.59, 5.42], [1.18, 9.85, 1.78], [0.24, 4.72, 0.05], [10.54, 5.37, 11.24], [2.92, 9.31, 0.63], [10.21, 1.03, 7.47], [4.1, 5.35, 5.11], [1.28, 11.65, 9.59], [3.47, 7.4, 4.98], [0.8, 11.03, 11.86], [0.2, 0.83, 7.87], [1.45, 2.99, 10.76], [9.09, 6.84, 11.38]], "N": [[10.61, 7.63, 1.61], [6.59, 1.72, 1.44], [10.09, 10.45, 1.18], [1.84, 11.19, 6.89], [11.34, 10.45, 8.46], [3.53, 9.18, 3.01], [11.88, 2.9, 1.88], [1.45, 10.71, 4.16], [11.43, 0.28, 2.94], [5.1, 8.11, 0.64], [8.91, 3.19, 1.94], [10.17, 1.15, 0.48], [2.42, 4.15, 1.21], [8.62, 0.41, 2.74], [11.3, 11.49, 5.75], [2.87, 6.86, 1.61], [10.97, 9.54, 3.69], [9.8, 5.4, 3.21], [0.47, 5.66, 2.46]], "Si": [[11.02, 2.63, 5.1], [7.65, 9.33, 11.11], [5.26, 4.59, 1.75], [2.78, 1.59, 3.42], [0.99, 0.21, 10.94], [1.87, 6.52, 2.98], [11.08, 8.02, 4.66], [6.82, 8.0, 0.77], [5.29, 8.98, 7.84], [10.55, 2.77, 9.22], [11.27, 6.85, 9.85], [5.72, 3.0, 6.17], [9.8, 5.57, 8.31], [7.68, 4.18, 10.93], [3.95, 10.83, 10.55], [10.33, 2.79, 1.02], [1.49, 4.41, 6.26], [3.5, 0.16, 1.77], [7.74, 8.94, 2.68], [3.1, 0.78, 11.58], [5.79, 9.2, 5.57], [3.04, 0.48, 7.12], [6.68, 5.35, 3.4], [3.66, 8.36, 1.5], [1.21, 5.68, 9.43], [11.08, 4.71, 6.43], [7.29, 11.23, 3.01], [6.17, 11.52, 5.06], [5.85, 0.12, 1.45], [2.0, 6.42, 7.34], [7.04, 7.54, 4.39], [7.4, 3.42, 4.55], [0.79, 3.36, 9.47], [10.02, 3.98, 11.09], [7.72, 4.32, 8.58], [10.2, 11.14, 9.63], [3.39, 5.7, 10.23], [8.58, 4.92, 2.1], [7.39, 8.92, 8.85], [2.47, 9.09, 10.16], [4.6, 11.28, 8.4], [10.08, 0.74, 6.0], [1.97, 9.97, 5.66], [10.02, 9.13, 2.3], [7.91, 0.24, 6.47], [2.26, 10.37, 2.66], [11.04, 6.51, 2.87], [10.84, 1.08, 10.81], [4.06, 3.71, 9.08], [11.74, 11.01, 4.13], [0.73, 4.33, 1.37], [9.91, 9.81, 11.52], [7.86, 2.0, 2.61], [4.31, 1.18, 5.26], [5.57, 4.85, 7.67], [9.09, 7.76, 7.78], [6.18, 11.11, 11.33], [3.37, 3.63, 2.62], [0.17, 11.46, 7.28], [2.82, 4.99, 4.42], [7.24, 2.12, 7.76], [8.93, 8.11, 5.55], [0.63, 8.16, 6.45], [4.75, 2.13, 10.64], [2.31, 2.72, 7.81], [8.04, 6.11, 0.16], [6.25, 0.64, 9.38], [4.23, 6.81, 8.18], [11.21, 8.69, 8.25], [10.08, 0.06, 1.81], [11.18, 7.91, 11.95], [6.16, 2.99, 0.32], [8.11, 11.11, 8.51], [3.44, 5.5, 0.65], [3.74, 8.83, 4.7], [0.29, 1.82, 3.22], [9.65, 4.4, 4.64]]}}, "density": {"method": "It's an input.", "g_per_cm3": 2.36}, "pressure": {"method": "The static pressure at that density, in r²SCAN+rVV10 by our DFT code.", "known_error": "It was within 1.5 GPa of VASP's in 19 films. It depends on the quench, and isn't a prediction of a deposited film's stress.", "gpa": 1.8}, "thermal_conductivity": {"method": "Calculated by the harmonic theory of Allen and Feldman, in r²SCAN+rVV10 without spin, by our plane-wave PAW DFT code. That relaxed the cell's atoms again at its volume, to 0.003 eV/Å, and found its force constants by perturbation theory, at 500 eV and the k-point (¼, ¼, ¼). They were interpolated to 4×4×4 wavevectors, with the long-ranged forces of the Born charges. A mode's diffusivity sums its couplings to the others by the heat flux, and we gave that sum's delta function a Gaussian's standard deviation of 1.2 meV, which is four spacings of the lower half of the modes. The modes have Bose–Einstein statistics, and the structure is frozen at every temperature. Anharmonicity, the long free paths of sound waves, any electrons' heat and a film's interfaces are left out.", "known_error": "It failed its check, and can read far too low. For 17 films of silicon nitride, silicon and carbon at room temperature, it gave a median 0.7 of the measured value, and 0.4 to 1.0 for eight in ten. It told them apart no better than one constant does. Hydrogenated silicon came out at a third of the measured value, and a bulk diamond-like carbon at under a tenth. Three carbon films read 0.8 to 1.5 at room temperature, and 0.4 to 0.9 at 100 K.", "cautions": ["Some of these results are doubtful; see the notes after them."], "at_300_k_w_per_m_k": 0.751, "along_x_y_and_z_at_300_k_w_per_m_k": [0.769, 0.777, 0.708], "by_temperature_w_per_m_k": {"100 K": 0.417, "150 K": 0.566, "200 K": 0.657, "250 K": 0.714, "300 K": 0.751, "400 K": 0.795, "500 K": 0.819, "600 K": 0.832}, "notes_on_the_results": {"cautions": ["In this cell, halving or doubling the Gaussian changes the value at 100 K by 14%."]}}, "dielectric_response": {"method": "Perturbation theory in r²SCAN+rVV10 by our DFT code, on a shifted 2×2×2 mesh, with the ions' part from the harmonic modes at Γ. One soft mode can dominate that part in a cell.", "known_error": "These weren't checked against measurements, and defect levels in a quenched cell's gap can inflate them. In 16 cells the electronic constant was a median 7% above that of a method in VASP, and the static one 11%. In this cell, the program warned that the k-points may be too few for this response.", "electronic_dielectric_constant": 12.9, "static_dielectric_constant": 15.6, "mean_born_charges_e": {"H": -0.6, "N": -3.21, "Si": 0.94}}, "run_times": ["r²SCAN+rVV10 relaxation, perturbation theory with a field and Allen–Feldman sums in our DFT code (115 atoms): 623 s on 16 vCPUs (AMD EPYC)."]}